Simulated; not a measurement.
{"film": "amorphous In–Zn oxide (In:Zn = 1:1)", "defect": "one F in place of an O", "series": "F atoms in place of O in amorphous In–Zn oxide (In:Zn = 1:1), from site to site", "method": "Plane-wave PAW DFT in our DFT code, at the one k-point (¼, ¼, ¼) and at the film's own fixed lattice. r²SCAN found the structures, with the middle of a smooth cutoff at 330 eV in the searches and then at 540 eV. HSE06, DD-PBE0 and HISS are single points at those structures, at 510 eV. DD-PBE0 has 1/ε∞ = 0.248 of exact exchange, by the film's calculated ε∞, and HISS is a double range-separated hybrid. An even number of electrons was relaxed without spin, and then tested for a lower magnetic state in r²SCAN, but not in the hybrids. \"HSE06, relaxed\" is no single point, but has each structure converged again in HSE06. At each charge DFT relaxed starting structures about the site. Where a first round of those gave a form of the wanted sort, with an even number of electrons, a learned potential proposed more. The lowest form of that sort was taken, which needn't be the lowest in the cell. Where hops were searched, it then settled, step by step, into any lower minimum that it reaches with its charge kept, either over less than 0.2 eV or, if that minimum is no hop away, by a way no higher than its lowest hop. The film wasn't annealed about it. At +1 it's the ion F⁻ at the chosen O's site, or within 2.5 Å of it. At −1, r²SCAN searched for a form that traps two further electrons on metals, of which one lies within 4.2 Å of that site or of the ion. Where there is none, or the level (+1/−1) lies over the conduction edge, it's a shallow donor as far as this search shows, and any such trap is at most metastable. Its starts had the ion at or beside its site, so that form and level are for an ion that has had no time to diffuse away. Parting into a neutral vacancy and a distant ion is often lower, and is estimated apart, where both were calculated. That adds the vacancy's formation energy to that of the added ion that is its cell's lowest in r²SCAN, with no interaction or barrier. Charge 0 wasn't searched, since all three traps of one electron that we tested gave it to the band in a larger cell. A formation energy has the Fermi level at the same method's conduction edge, counts F from ½F₂ and O from ½O₂ at rest, and has Kumagai and Oba's correction for a charge's images. A level (q/q′) is the Fermi level at which those charges' lowest forms tie. Unless they say otherwise, levels are counted from the same method's conduction edge in the perfect cell, with its atoms at rest, so a positive one is in the band. The valence edge is that cell's highest filled level, and a level under it means that the holes would rather be in the band. Two charges' forms may lie at different places, and what is calculated from both then includes the energy of that move. The edges are from a 2×2×2 mesh through Γ. Electrons that spread over more than a quarter of the atoms are the band's, and give no value. Atoms' charges and spins, lengths and harmonic wavenumbers are r²SCAN's, the last with all but the defect's own atoms held. A free energy adds the ideal gases, those atoms' modes and an O₂'s spin states, less the chosen O's three modes for each O of the film that those atoms include or replace, and no other change in the film's vibrations or edges. To see whether the glass itself had relaxed, each of r²SCAN's forms was undone and relaxed, which can miss a gain. A form one hop away wasn't, and may include one. It's the end of a hop that was recorded, and others may end lower. In, Ga and Zn count as bonded to O, F or N within 2.65, 2.35 and 2.5 Å, and to Cl within 0.35 more. Two anions are bonded within 2.1 Å, or 2.3 with Cl. A metal's count of O leaves out an added O₂. Its bond to O is broken or made if it passes that length by 0.15 Å on both sides. Coordinates are in Å from the middle of the defect's anions, or from the O that has most of a lone hole, as are a form's distances to the chosen site and to other forms. The film's change leaves out any atom that is added or taken out, with its bonds.", "film's_making": "The film is modelled by 7 cubic, periodic and stoichiometric cells of 162 atoms, with no surface and no hydrogen of their own. A learned potential cooled each from a melt, at 10 K/ps from 1,900 to 700 K, at no pressure. 5 more of this film's cells were dropped for beginning to crystallise. r²SCAN relaxed the cells to zero pressure, though a cube keeps a shear stress of about 1 GPa, and aged them: it put a vacancy (neutral, and +2) or a proton at each O, or a hydride beside each metal atom, relaxed, undid that and relaxed again, and kept any form that was over 0.04 eV lower with no O–O or metal–metal bond. A wider search can still find lower ones. A sputtered or ALD film isn't made so, and its structure may differ.", "known_errors": "At 30 sites of ten such defects in three compositions, r²SCAN's search was repeated with up to twice the starts and other random shakes. Of their 55 forms, 51 kept their energy within 0.05 eV. The other four differed by 0.3 to 0.5 eV (20 to 35% of r²SCAN's mean gap), two each way, so a search can miss a lower form. The two that fell were among the five traps beside F or Cl, so the level (+1/−1) may well be too high, there by 0.15 eV. In cells four times as large, relaxed again in r²SCAN at the lower cutoff and with no new search, 55 formation energies moved by 0.13 eV, and 39 levels by 0.12 (root mean squares; both about 9% of that gap). Those of charged added O, of two holes and of two trapped electrons moved by up to 0.5. At the same structures, 16 r²SCAN levels differed in VASP by 0.04 eV, and 47 formation energies by 0.08 (root mean squares; 3 and 6% of that gap). From each method's conduction edge, 27 two-electron levels of added O, and of N, F or Cl in an O's place, lay on average 0.60 eV higher in r²SCAN than in the RPA with G₀W₀'s edge, and 0.42 higher in HSE06 (20 and 14% of G₀W₀'s gap). DD-PBE0's and HISS's differed from the RPA's by 2 and 4% of it (root mean squares).", "lab_check": "No energy or level of this defect in an amorphous film was compared with a measurement, so those and their trends with composition are unchecked. In crystals, the enthalpies of making ZnF₂ and GaF₃ from their metals' oxides and F₂, with O₂ given off, were compared with measured ones, at 298 K and with r²SCAN's harmonic modes. HSE06's were 2.5% off (0.05 eV for each F; a root mean square), within our bar of 0.2 eV, r²SCAN's and DD-PBE0's 3%, and HISS's 6%. In crystalline In₂O₃ and ZnO, r²SCAN's search found no form that traps further electrons. That agrees with measured films of In₂O₃ and (Mg,Zn)O, in which F is a shallow donor, though most of their F gives no carrier. HSE06's gap of amorphous InGaZnO₄ is 21% under measured ones, and DD-PBE0's and HISS's are 8 to 9% over.", "cell": {"atoms": "In36 Zn36 O90", "side_Å": 12.82, "film's_density_g/cm³": 6.32}, "site": "cell 1, site 74 (In2Zn), an O that was chosen at random, apart from its cell's others", "that_O_in_the_perfect_film": {"its_metals_(and_how_many_O_each_has)": "Zn at 1.96 Å (4 O), In at 2.02 Å (5 O), In at 2.14 Å (6 O)", "Bader_charge_e": -1.28, "electron's_potential_energy_over_the_mean_at_O_eV": 0.35, "atoms_within_3.5_Å_of_it_xyz": "O 0.00 0.00 0.00; Zn -1.53 0.22 -1.21; In 0.06 0.86 1.82; In 1.43 -0.34 -1.56; O -0.14 0.48 -2.73; O -0.02 -2.17 -2.01; In 0.38 -2.98 -0.12; O -2.17 0.83 1.97; O 2.32 -1.99 -0.43; O 0.07 -2.64 1.82; O -2.87 -1.14 -0.91; O 2.81 1.16 -1.28; O 2.20 1.71 1.90"}, "cell's_gap_eV": {"r²SCAN": 1.0, "HSE06": 2.09, "DD-PBE0": 2.76, "HISS": 2.97, "HSE06, relaxed": 2.17}, "calculated_static_permittivity_in_the_correction": 14.6, "charges": [{"charge": "+1", "starting_structures": "26", "it_is": "a fluoride ion", "its_anions": [{"atom": "F", "its_metals_(and_how_many_O_each_has)": "In at 2.10 Å (4 O), Zn at 2.23 Å (3 O), In at 2.29 Å (5 O)", "Bader_charge_e": -0.79}], "from_the_chosen_site_Å": 0.14, "film's_change": {"furthest_move": "O by 0.25 Å"}, "atoms_within_3.5_Å_xyz": "F 0.00 0.00 0.00; In 0.06 0.85 1.92; Zn -1.67 0.12 -1.47; In 1.43 -0.46 -1.72; O -0.20 0.40 -2.74; O -2.10 0.75 1.91; O -0.03 -2.24 -2.08; O 2.58 1.17 -1.28; O 2.27 -2.05 -0.53; O 0.05 -2.69 1.68; In 0.39 -3.16 -0.24; O -2.80 -1.27 -0.94; O 2.15 1.59 1.85; O -0.35 2.93 1.77", "its_own_atoms'_wavenumbers_cm⁻¹": [411, 213, 151], "formation_energy_eV": {"r²SCAN": -1.6, "HSE06": -1.46, "DD-PBE0": -1.16, "HISS": -1.16, "HSE06, relaxed": -1.45}, "of_which_the_images'_correction_in_r²SCAN_eV": 0.11, "to_add_for_a_free_energy_eV": {"against": "1 bar of F₂ and 0.2 bar of O₂", "100 °C": -0.07}}, {"charge": "−1", "starting_structures": "46, of which 33 shared their charge with a band, or had no bond to hold it", "it_is": "a fluoride ion, with two electrons trapped near it", "its_anions": [{"atom": "F", "its_metals_(and_how_many_O_each_has)": "In at 2.07 Å (4 O), In at 2.22 Å (5 O)", "Bader_charge_e": -0.8}], "trapped_electrons": {"of_the_highest_filled_level": "In with 3 O has 22% (and gains 0.66 e), Zn with 3 O has 15% (and gains 0.34 e)", "closest_of_those_metals": "In–Zn at 2.71 Å, against 3.34 in the perfect film"}, "from_the_chosen_site_Å": 0.3, "film's_change": {"furthest_move": "O by 1.39 Å", "move_over_0.5_Å": "1 O, 1 Zn and 2 In", "bonds_broken": "3 In–O and 1 Zn–O", "bonds_made": "2 In–O and 2 Zn–O"}, "atoms_within_3.5_Å_xyz": "F 0.00 0.00 0.00; In 0.00 1.01 1.81; In 1.16 -0.35 -1.87; Zn -2.33 -0.01 -1.53; O -0.62 0.33 -2.79; O 2.09 -1.95 -0.77; O 2.36 1.26 -1.42; O -0.09 -2.62 1.52; O -2.13 1.00 1.92; In 0.24 -3.02 -0.42; O -0.22 -2.23 -2.31; O 2.07 1.73 1.76", "its_own_atoms'_wavenumbers_cm⁻¹": [434, 188, 138], "trapped_electrons'_Kohn–Sham_level_from_the_conduction_edge_eV": {"r²SCAN": 0.02, "HSE06": -0.46, "DD-PBE0": -1.08, "HISS": -0.85, "HSE06, relaxed": -0.57}, "formation_energy_eV": {"r²SCAN": 0.69, "HSE06": 0.48, "DD-PBE0": 0.2, "HISS": 0.3, "HSE06, relaxed": 0.42}, "of_which_the_images'_correction_in_r²SCAN_eV": 0.04, "to_add_for_a_free_energy_eV": {"against": "1 bar of F₂ and 0.2 bar of O₂", "100 °C": -0.07}}], "between_the_charges'_forms_in_r²SCAN_Å": {"+1 and −1": 0.2}, "levels_from_the_conduction_edge_eV": {"(+1/−1)": {"r²SCAN": 1.14, "HSE06": 0.97, "DD-PBE0": 0.68, "HISS": 0.73, "HSE06, relaxed": 0.94}}, "stablest_of_these_charges_at_the_conduction_edge,_before_any_hop": {"r²SCAN": "+1", "HSE06": "+1", "DD-PBE0": "+1", "HISS": "+1", "HSE06, relaxed": "+1"}, "those_methods_agree_on_it": true, "formation_energy_of_this_site's_bare_vacancy,_before_any_settling_elsewhere,_by_charge_eV": {"+2": {"r²SCAN": 2.74, "HSE06": 2.81, "DD-PBE0": 3.41, "HISS": 3.73, "HSE06, relaxed": 2.87}, "0": {"r²SCAN": 3.18, "HSE06": 3.04, "DD-PBE0": 3.05, "HISS": 3.52, "HSE06, relaxed": 3.05}}, "energy_of_filling_it_from_½F₂,_with_electrons_at_the_conduction_edge_eV": {"from charge 0 to +1": {"r²SCAN": -4.77, "HSE06": -4.5, "DD-PBE0": -4.21, "HISS": -4.68, "HSE06, relaxed": -4.51}, "from charge +2 to +1": {"r²SCAN": -4.34, "HSE06": -4.27, "DD-PBE0": -4.58, "HISS": -4.89, "HSE06, relaxed": -4.33}}, "if_it_parts_into_that_vacancy_and_a_distant_ion": {"added_ions_compared_in_this_cell": 2, "formation_energy_of_the_lowest_at_−1_eV": {"r²SCAN": -3.07, "HSE06": -2.92, "DD-PBE0": -3.24, "HISS": -3.51, "HSE06, relaxed": -2.95}, "its_sum_with_the_neutral_vacancy's_eV": {"r²SCAN": 0.11, "HSE06": 0.11, "DD-PBE0": -0.19, "HISS": 0.01, "HSE06, relaxed": 0.11}, "that_sum_over_the_searched_form_at_−1_eV": {"r²SCAN": -0.58, "HSE06": -0.37, "DD-PBE0": -0.38, "HISS": -0.29, "HSE06, relaxed": -0.31}, "level_(+1/−1)_with_that_sum,_from_the_conduction_edge_eV": {"r²SCAN": 0.85, "HSE06": 0.79, "DD-PBE0": 0.49, "HISS": 0.59, "HSE06, relaxed": 0.78}}, "notes": ["At charge −1, in r²SCAN, the highest filled level lies over the conduction edge or within 0.3 eV of it, so in a larger cell the band may take its electrons.", "In r²SCAN, HSE06, DD-PBE0, HISS and relaxed HSE06 it's a shallow donor here, unless the ion can leave its site behind, and this form at −1 is at most metastable."], "note_on_the_runs": "A run of rough relaxations has up to four, with the time of all and the steps of the longest.", "run_times": ["rough r²SCAN relaxations of a search, in our DFT code, 30 runs (162 atoms): 89 to 1,103 s each on 4 vCPUs (AMD EPYC, Intel Xeon).", "relaxations with a learned potential, and not DFT (162 atoms): 5 s on one shared H100.", "r²SCAN relaxation and single point, in our DFT code, 2 runs (162 atoms): 141 to 214 s each on 8 vCPUs (AMD EPYC).", "single points in HSE06, DD-PBE0, HISS, with the search for lower states, in our DFT code, 2 runs (162 atoms): 42 to 48 s each on one H100.", "HSE06 relaxation and single point, in our DFT code, 2 runs (162 atoms): 23 to 24 s each on one H100.", "r²SCAN force constants by finite differences, in our DFT code, 3 runs (162 atoms): 199 to 273 s each on 8 vCPUs (AMD EPYC).", "the molecule F₂ in each method, with its modes, in our DFT code (2 atoms): 193 s on 8 vCPUs (Intel Xeon).", "the molecule O₂ in each method, in our DFT code (2 atoms): 44 s on one H200.", "rough r²SCAN relaxations of a search, in our DFT code (162 atoms): 13 s on one H200.", "r²SCAN relaxation and single point, in our DFT code (162 atoms): 11 s on one H200.", "single points in HSE06, DD-PBE0, HISS, with the search for lower states, in our DFT code (162 atoms): 38 s on one H200.", "HSE06 relaxation and single point, in our DFT code (162 atoms): 19 s on one H200.", "single points in r²SCAN, HSE06, DD-PBE0, HISS, with the search for lower states, in our DFT code (162 atoms): 113 s on one H200.", "single points in HSE06, with the search for lower states, in our DFT code (162 atoms): 45 s on one H200."]}